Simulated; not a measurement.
{"formula": "C7H11N3O2S", "space_group": "P-1", "property": "refractive index and optical absorption", "method": {"name": "r²SCAN+rVV10 by independent particles, moved to HSE06's gap, without excitons, local fields, phonons or spin–orbit coupling", "program": "dft", "known_error": "In our tests on three crystals of molecules or rare-gas atoms the refractive index was 6 to 9% too high, partly because their relaxed cells are denser than the measured ones."}, "notes": ["Local fields, which are strong in a molecule or a molecular ion, would lower the index most along its bonds, and can halve the birefringence, though they hardly changed a carbonate's.", "The onsets rest on HSE06's gap, which is too narrow in such crystals, and leave out excitons, which lower a real edge and so take back much of that error, or reverse it. In our two tests, that gap lay 0.3 and 0.4 eV above the measured edge of absorption.", "The remaining notes are on the crystal's structure and ground state.", "In a crystal of molecules, the gap in r²SCAN+rVV10 was typically 35 to 45% narrower than by G₀W₀ in our tests."], "values": {"refractive_index_at_long_wavelengths": 1.77, "electronic_permittivity": 3.14, "refractive_index_at_589_nm": 1.84, "refractive_index_at_589_nm_by_polarisation": {"at 21° from c": 1.59, "at 36° from b": 1.85, "at 47° from a": 2.05}, "birefringence_at_long_wavelengths": 0.359, "birefringence_at_589_nm": 0.465, "abbe_number": 14, "onset_of_direct_absorption_at_1_per_μm_eV": 3.39, "onset_above_band_gap_eV": 0.15, "onset_of_direct_absorption_at_10_per_μm_eV": 3.45, "direct_absorption_at_589_nm_per_μm": 0, "efficiency_of_an_ideal_solar_cell_0.5_μm_thick_by_direct_absorption_percent": 1.8}, "structure": {"cell": {"a": 6.404, "b": 7.398, "c": 9.786, "alpha": 96.45, "beta": 96.11, "gamma": 102.65}, "sites": [["C", "2i", 0.0539, 0.4879, 0.34], ["C", "2i", 0.1327, 0.2579, 0.7347], ["C", "2i", 0.2088, 0.3095, 0.8906], ["C", "2i", 0.2555, 0.7691, 0.3499], ["C", "2i", 0.2658, 0.4895, 0.3864], ["C", "2i", 0.3251, 0.9734, 0.3499], ["C", "2i", 0.3875, 0.2117, 0.9304], ["H", "2i", 0.0866, 0.9189, 0.0546], ["H", "2i", 0.0821, 0.1064, 0.7088], ["H", "2i", 0.269, 0.4609, 0.9151], ["H", "2i", 0.2685, 0.3066, 0.6788], ["H", "2i", 0.2755, 0.0485, 0.439], ["H", "2i", 0.2568, 1.0198, 0.257], ["H", "2i", 0.3314, 0.3746, 0.4155], ["H", "2i", 0.3335, 0.0603, 0.899], ["H", "2i", 0.4402, 0.2391, 0.042], ["H", "2i", 0.5003, 0.0137, 0.3581], ["H", "2i", 0.5266, 0.262, 0.8777], ["O", "2i", 0.0966, 0.8106, 0.6384], ["O", "2i", 0.3035, 0.6444, 0.7283], ["N", "2i", 0.0491, 0.6679, 0.3159], ["N", "2i", 0.1258, 0.6629, 0.677], ["N", "2i", 0.3887, 0.6636, 0.392], ["S", "2i", 0.0125, 0.7361, 1.005]], "relaxed_in": "r²SCAN+rVV10", "starting_structure": "a measured one from the Crystallography Open Database"}, "ground_state": {"method": "r²SCAN+rVV10", "program": "dft", "energy_above_hull_meV_per_atom": 323, "magnetic_order": "none"}, "notes_on_the_results": {"notes": ["Every transition is moved up by 0.84 eV, which makes the least direct gap 3.28 eV, as in HSE06. The band gap in HSE06 is 3.24 eV, and without phonons nothing is absorbed between the two.", "The transition across r²SCAN+rVV10's least direct gap, at Γ, is forbidden or nearly so: its Kane energy 2|p|²/m is under 0.01 eV. The first transition at that point whose mean Kane energy is 1 eV or more lies 2.43 eV higher.", "Some polarisation reaches 1 per μm at 3.36 eV, and each has done so by 4.42 eV. But they don't all reach it at once until 5.80 eV.", "Up to 10 eV, the mean ε₂, smoothed by 0.1 eV, has 7 peaks, of which the lowest in energy and the most prominent are 2.8 at 4.0 eV, 2.0 at 5.5 eV, 2.2 at 7.8 eV and 2.0 at 9.4 eV."]}, "run_times": {"this_property": ["HSE06 single point with band energies (48 atoms, 24 k-points, bands at 5 k-points): 45 s on 32 vCPUs (Intel Xeon).", "r²SCAN+rVV10 single point with independent-particle optics (48 atoms, 48 k-points, 24-point k-mesh for the optics, 184 bands, k·p interpolation between the k-points): 69 s on 16 vCPUs (Intel Xeon).", "r²SCAN+rVV10 single point with independent-particle optics (48 atoms, 48 k-points, 1 k-point for the optics, 62 empty bands): 31 s on 16 vCPUs (Intel Xeon).", "Together these used 51 vCPU-minutes."]}}